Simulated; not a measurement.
{"what": "Modifying a surface, as before an etch: added HCl, on Ge(111), with one H on each top Ge atom", "coverage": "6 HCl molecules in the cell, which is 4.8 per nm², or 2/3 for each (1×1) cell of the unreconstructed face", "series": "The coverage changes, through 1, 2, 3, 4 and 6 in the cell.", "method": "Plane-wave PAW DFT in our DFT code, with a smooth cutoff centred on 570 eV, a Γ-centred 3×3 mesh, a dipole correction, and Gaussian smearing of 0.02 eV, extrapolated to zero. Slabs and gases were relaxed in r²SCAN+rVV10. RPBE, rev-vdW-DF2 and HSE06 are single points on the r²SCAN+rVV10 structures and lattice, and of those only rev-vdW-DF2 has dispersion. The cell keeps the untreated lattice, so a modified layer can be strained. Energies have no zero-point, thermal or spin–orbit terms, and none is a barrier. Each slab's energy had a search for lower electronic states, spin-polarised ones included (a lighter one in HSE06). Each gas is the lowest of a few shapes, in each functional's own lowest spin, which needn't be the measured ground state.", "starting_surface": "Ge₅₄H₁₈, over 124.7 Å². The slab was cut from the bulk crystal, with 3 bilayers and an H-capped back. The lowest bilayer and its H are held.", "search": "Basin hopping with short anneals, on the learned potentials PET-MAD-XS and PET-MAD-S (1.6), which have no spin, tried 15,721 structures, with the added atoms on the surface, in its bonds and beneath it. From the lowest, 400 more were tried on another learned potential. The lowest structures on like materials, with other added elements and at a lower coverage (with whole molecules added) were also tried here, first on a learned potential. The structure shown was missed by this coverage's own search, and made from the lowest on a material with other elements of the same groups. The surface's own atoms could move, but none was added or lost. A structure didn't count if a molecule had come off (but for a hydride that hydrogen bonds hold), if two like added atoms had bonded, if one lay among the held atoms, or if it stood over 6 Å above the starting top. DFT calculated 24 of them and relaxed 23, with PET-MAD-S choosing the optimiser's steps. The lowest in this cell needn't be the real surface's form, nor one that it can reach.", "known_errors": "This kind's check against measurements passed for structures, and missed for energies and levels. In r²SCAN+rVV10, 25 bond lengths of adatoms on metals, Si and Ge were off by a mean 1.3% (0.03 Å), and the commonest site was right in all 30 layers, though for I on Ni(100) the lowest structure was a rebuilt one, and not the measured overlayer. It overbound H, O, Cl and I on metals by a mean 12% of the bond to the free atom (0.41 eV in 14 cases, against a mark of 8%), and by 28% in the four with a halogen. On those 14, rev-vdW-DF2 erred by 12% and RPBE by 5%. They take the lowest calculated coverage, which can be below the measured one. In r²SCAN+rVV10, eight changes of a work function, ionisation energy or electron affinity were off by a mean 38% (0.51 eV, against a mark of 25%), and 11 of 12 measured signs were right. The largest error was 87% (2.6 eV), for O on diamond, where the search found a rebuilt layer that the real surface needn't have. No binding energy was checked on a semiconductor. Against nine measured enthalpies of reactions among main-group gases, the bare electronic energies were off by a mean 2% (0.16 eV) in r²SCAN+rVV10, 8% in RPBE, 5% in rev-vdW-DF2 and 2% in HSE06. Against four of tungsten's fluorides, which also lack spin–orbit coupling, r²SCAN+rVV10 overbound by a mean 7% (0.9 eV). Removal energies haven't been checked against measurements, and aren't etch rates. They can jump by several eV between coverages, with how well the hole heals. Of about 1,600 whose remaining atoms another calculation also reached, a fifth were over 10% lower with the rest in its lowest known form. RPBE's removal energies can be far below the others'. In one test each on Si, TiN and HfO₂, relaxing the slabs in RPBE at its own volume raised them by 1, 5 and 19% (up to 0.65 eV), which closed under a fifth of that difference. A second search, twice as hard and from another seed, ended over 0.05 eV a cell above or below the first in 3 of 78 plain overlayers, and in 33 of 76 rebuilt layers. Those 33 differed by a median 3% of the mean reaction energy (0.04 eV), and four by over 10%. On the same structures and one k-point, VASP differed from our DFT code by a mean 0.7% in both 173 reaction energies (0.01 eV) and 100 removal energies (0.03 eV). Lower structures can still have been missed. A rebuilt layer's shift of levels depends on the structure that its search ended in, which all the methods share. In 76 such layers a second search moved it by a mean 22% (0.24 eV) in r²SCAN+rVV10, and by up to 2 eV, with a change of sign. It moved 78 plain overlayers' shifts by a mean 4%, and seven of those by 0.05 to 0.5 eV.", "lowest_structure_in_r²SCAN+rVV10": "Back bonds broken in the cell: 6. Added atoms that lie beneath a neighbour: 1. Atoms other than H, N, O, S and halogens that lie over 1.2 Å from the starting places that they best match: 3 Ge (up to 4.4 Å; 3 lifted by over 1.5 Å, and at most 3.6). Still whole: 0 of the 6 HCl.", "reaction_energies_eV (negative is downhill)": [{"reaction": "HCl(g) → HCl(surface, split or whole)", "mean_from_the_starting_surface": {"r²SCAN+rVV10": -0.27, "RPBE": 0.0, "rev-vdW-DF2": -0.23, "HSE06": -0.11}, "methods_on_its_sign": "too near zero to tell", "mean_from_4_to_6_in_the_cell": {"r²SCAN+rVV10": -0.24, "RPBE": -0.06, "rev-vdW-DF2": -0.2, "HSE06": -0.14}}], "taking_off_an_atom": {"about": "The energy to take one atom of the surface into the gas, alone or with ligands from within 5 Å. PET-MAD-S ranked up to 12 unlike atoms that have enough within that reach, mostly with only their own and the nearest others, and DFT relaxed what the easiest of those left behind. That had no further search, so each value is an upper bound on its reaction's energy in this cell. A lone atom was taken from a modified site. Bonds and moves are net changes, since a like atom can drop into the hole. Only these products were tried.", "from_this_surface": [{"leaves_as": "GeCl₃(g)", "its_unpaired_electrons_in_r²SCAN+rVV10": 1, "energy_eV": {"r²SCAN+rVV10": 2.77, "RPBE": 1.77, "rev-vdW-DF2": 2.56, "HSE06": 2.38}, "methods_on_the_sign": "they agree", "bonds_cut": {"Ge–Ge": 1, "Ge–H": 1, "Ge–Cl": 1}, "net_bonds_gained_by_the_rest": {"Ge–H": 1}, "its_ligands": "It had 2 of its 3 ligands, and took 1 from other atoms.", "atoms_tried": 5, "largest_move_of_the_rest_Å": 2.35}, {"leaves_as": "GeCl₂(g)", "its_unpaired_electrons_in_r²SCAN+rVV10": 0, "energy_eV": {"r²SCAN+rVV10": 1.12, "RPBE": 0.23, "rev-vdW-DF2": 0.81, "HSE06": 0.71}, "methods_on_the_sign": "they agree", "bonds_cut": {"Ge–Ge": 1, "Ge–Cl": 1}, "net_bonds_gained_by_the_rest": {"Ge–Cl": 1}, "its_ligands": "It had 2 of its 2 ligands already.", "atoms_tried": 9, "largest_move_of_the_rest_Å": 1.73}, {"leaves_as": "GeCl₄(g)", "its_unpaired_electrons_in_r²SCAN+rVV10": 0, "energy_eV": {"r²SCAN+rVV10": 1.91, "RPBE": 0.98, "rev-vdW-DF2": 1.66, "HSE06": 1.45}, "methods_on_the_sign": "they agree", "bonds_cut": {"Ge–Cl": 2, "Ge–Ge": 1, "Ge–H": 1}, "net_bonds_gained_by_the_rest": {"Ge–H": 1}, "its_ligands": "It had 2 of its 4 ligands, and took 2 from other atoms.", "atoms_tried": 2, "largest_move_of_the_rest_Å": 2.35}], "from_the_starting_surface": [{"leaves_as": "GeH(g)", "its_unpaired_electrons_in_r²SCAN+rVV10": 1, "energy_eV": {"r²SCAN+rVV10": 5.63, "RPBE": 4.2, "rev-vdW-DF2": 4.74, "HSE06": 5.51}, "methods_on_the_sign": "they agree", "bonds_cut": {"Ge–Ge": 3}, "its_ligands": "It had 1 of its 1 ligand already.", "atoms_tried": 2, "largest_move_of_the_rest_Å": 0.19, "doubts": ["Some of these results are doubtful; see the notes after them."], "notes_on_the_results": {"doubts": ["It has little or no gap in r²SCAN+rVV10, and the mesh was chosen for a slab with one."]}}]}, "the_modified_layer": {"about": "All in r²SCAN+rVV10, as means over each group. For the surface's own atoms, two numbers are the values before and after the modification. Bonds are judged by distance. A back bond joins two of the starting surface's atoms, other than H and terminal groups, and counts as broken once it's 25% longer or another atom has gone into it. ICOHP (more negative for a stronger covalent bond, and not a bond energy) and the bond order ICOBI come from our DFT code's own, still provisional projection, and compare only between bonds of the same elements. Bader's charges are left out where their basins are in doubt. Löwdin's depend on the projection, and show only trends.", "added_atoms": [{"atoms": "5 Cl, bonded to 1 Ge", "height_over_those_Å": 1.19, "Bader_charge_e": -0.55, "Löwdin_charge_e": -0.25, "Cl–Ge": {"length_Å": 2.164, "ICOHP_eV": -6.28, "ICOBI": 0.87}}, {"atoms": "1 Cl, bonded to 1 Ge, with at least one of those over 0.6 Å above it", "height_over_those_Å": -1.31, "Bader_charge_e": -0.56, "Löwdin_charge_e": -0.25, "Cl–Ge": {"length_Å": 2.167, "ICOHP_eV": -6.22, "ICOBI": 0.84}}, {"atoms": "6 H, bonded to 1 Ge", "height_over_those_Å": 0.82, "Bader_charge_e": -0.28, "Löwdin_charge_e": -0.02, "H–Ge": {"length_Å": 1.529, "ICOHP_eV": -6.09, "ICOBI": 0.93}}], "lowest_and_highest_added_atom_over_the_starting_top_Å": [-3.3, 3.87], "mean_distance_to_the_nearest_like_added_atom_Å": {"Cl": 3.58, "H": 3.0}, "the_surface's_atoms": [{"atoms": "1 Ge, bonded to 1 Cl of the added atoms", "rise_Å": -0.09, "Bader_charge_e": [0.31, 0.46], "change_of_Löwdin_charge_e": 0.22, "back_bonds_an_atom": {"before": 3.0, "kept": 3.0}, "kept_back_bonds": {"to": "Ge", "length_Å": [2.438, 2.437], "ICOHP_eV": [-5.29, -5.29], "ICOBI": [0.904, 0.88]}}, {"atoms": "1 lifted Ge, bonded to 2 Cl and 1 H of the added atoms", "rise_Å": 3.33, "Bader_charge_e": [0.0, 1.25], "change_of_Löwdin_charge_e": 0.66, "back_bonds_an_atom": {"before": 4.0, "kept": 1.0, "broken": 3.0}, "kept_back_bonds": {"to": "Ge", "length_Å": [2.438, 2.42], "ICOHP_eV": [-5.29, -5.42], "ICOBI": [0.904, 0.885]}}, {"atoms": "1 lifted Ge, bonded to 3 Cl of the added atoms", "rise_Å": 3.62, "Bader_charge_e": [0.31, 1.36], "change_of_Löwdin_charge_e": 0.71, "back_bonds_an_atom": {"before": 3.0, "kept": 1.0, "broken": 2.0}, "kept_back_bonds": {"to": "Ge", "length_Å": [2.438, 2.426], "ICOHP_eV": [-5.29, -5.34], "ICOBI": [0.904, 0.857]}}, {"atoms": "3 Ge, bonded to 1 H of the added atoms", "rise_Å": 0.05, "Bader_charge_e": [0.1, 0.42], "change_of_Löwdin_charge_e": 0.08, "back_bonds_an_atom": {"before": 3.7, "kept": 2.7, "broken": 1.0}, "kept_back_bonds": {"to": "Ge", "length_Å": [2.446, 2.434], "ICOHP_eV": [-5.26, -5.32], "ICOBI": [0.893, 0.909]}}, {"atoms": "1 lifted Ge, bonded to 2 H of the added atoms", "rise_Å": 3.36, "Bader_charge_e": [0.0, 0.71], "change_of_Löwdin_charge_e": 0.15, "back_bonds_an_atom": {"before": 4.0, "kept": 2.0, "broken": 2.0}, "kept_back_bonds": {"to": "Ge", "length_Å": [2.438, 2.426], "ICOHP_eV": [-5.29, -5.32], "ICOBI": [0.904, 0.894]}}], "broken_back_bonds_in_the_cell": 6}, "levels_eV": {"about": "The edges are the highest filled and lowest empty levels on the mesh, from the vacuum over the top face. The whole slab's are often states of its untreated back, so the upper half's take only levels with a third or more of their weight above about the starting slab's middle, and can jump by 1 eV or more as a level crosses that share. They are a thin slab's, which may be surface states, and aren't the bulk's ionisation energy or electron affinity.", "edges": {"r²SCAN+rVV10": {"before": {"whole_slab": [-4.54, -3.73], "upper_half": [-4.54, -3.73]}, "after": {"whole_slab": [-5.59, -4.63], "upper_half": [-5.81, -4.63]}}, "HSE06": {"before": {"whole_slab": [-4.7, -3.52], "upper_half": [-4.7, -3.52]}, "after": {"whole_slab": [-5.8, -4.46], "upper_half": [-6.03, -4.46]}}}, "rise_of_the_vacuum_level_over_the_held_atoms'_potential": {"r²SCAN+rVV10": 0.98, "RPBE": 0.97, "rev-vdW-DF2": 0.95, "HSE06": 1.03}}, "other_structures": {"others_that_r²SCAN+rVV10_relaxed_to_within_0.01_to_0.2_eV_a_cell": 10, "some_with_other_sites_or_bonds (which needn't be the next lowest)": [{"r²SCAN+rVV10_energy_above_this_one_eV_a_cell": 0.01, "added_atoms": "6 Cl bonded to 1 Ge; 6 H bonded to 1 Ge. Broken bonds of the surface's own: 9. New ones: 3."}, {"r²SCAN+rVV10_energy_above_this_one_eV_a_cell": 0.37, "added_atoms": "5 Cl bonded to 1 H; 5 H bonded to 1 Cl; 1 Cl bonded to 1 Ge; 1 H bonded to 1 Ge. Broken bonds of the surface's own: 1."}]}, "structure": {"about": "Relaxed in r²SCAN+rVV10, in Cartesian Å, and without its 27 deepest atoms.", "cell": [[12.0, 0.0, 0.0], [-6.0, 10.392, 0.0], [0.0, 0.0, 30.0]], "added": ["Cl -1.76 5.53 16.24", "Cl 1.16 4.21 14.93", "Cl -4.22 9.14 14.20", "H 0.33 1.35 14.09", "H 1.34 7.79 14.02", "Cl 4.33 9.54 14.01", "H -1.07 8.46 13.87", "Cl -1.76 4.06 13.14", "Cl 6.08 3.47 12.94", "H 9.07 0.80 11.20", "H -0.02 4.54 9.09", "H 9.94 1.22 9.07"], "others": ["Ge -0.61 5.35 14.45", "Ge -0.02 7.46 13.41", "Ge 0.22 0.00 13.38", "H 1.31 10.09 12.54", "H 2.83 2.95 12.54", "H 4.01 6.87 12.44", "H 8.07 6.80 12.40", "H 4.02 0.05 12.34", "H 0.94 3.99 11.31", "Ge 2.28 3.28 11.15", "Ge 1.81 10.34 11.11", "Ge 0.03 7.11 11.01", "Ge -5.80 10.31 10.96", "Ge 4.02 6.92 10.91", "Ge -3.93 6.86 10.87", "H -0.01 5.60 10.82", "Ge 4.02 0.00 10.81", "Ge 6.04 3.47 10.74", "H 10.91 0.69 10.66", "H 9.30 3.80 10.42", "Ge 6.06 8.02 10.12", "Ge 2.06 8.13 10.11", "Ge -1.98 8.08 10.07", "Ge 4.00 4.63 10.07", "Ge 2.06 1.15 10.03", "Ge 6.01 1.14 10.03", "Ge 8.06 4.60 9.99", "Ge 6.01 8.09 7.66", "Ge 2.01 8.09 7.65", "Ge -1.99 8.07 7.63", "Ge 3.99 4.62 7.62", "Ge 2.00 1.15 7.60", "Ge 6.01 1.15 7.60", "Ge 7.99 4.63 7.57", "Ge -0.01 4.60 7.55", "Ge 9.98 1.17 7.54", "Ge 4.00 9.23 6.81", "Ge 2.00 5.78 6.81", "Ge -3.99 9.23 6.81", "Ge 5.98 5.78 6.80", "Ge 0.01 9.23 6.80", "Ge 4.00 2.31 6.80", "Ge -2.00 5.78 6.79", "Ge 0.00 2.30 6.78", "Ge 7.98 2.32 6.77"]}, "second_code": {"method": "r²SCAN+rVV10 single points on the same structures, in our DFT code and in VASP (600 eV), in eV. Both use one k-point, so they compare the codes and aren't converged values.", "HCl(g) → HCl(surface, split or whole)": {"our DFT code": -0.21, "VASP": -0.19}, "taking off GeCl₄(g)": {"our DFT code": 1.91, "VASP": 1.93}}, "run_times": ["r²SCAN+rVV10 relaxation of the starting surface in our DFT code, with other functionals' single points (72 atoms): 608 s on 16 vCPUs (AMD EPYC).", "r²SCAN+rVV10 relaxations of a gas in our DFT code, with other functionals' single points, 5 runs (2 to 5 atoms): 81 to 582 s each on 8 vCPUs (AMD EPYC).", "relaxations with the treatment undone, on the learned potential PET-MAD-S (1.6): 19 s on 16 vCPUs (Intel Xeon 6975P-C).", "r²SCAN+rVV10 relaxations of the surfaces that products leave behind, in our DFT code, with other functionals' single points, 3 runs (70 to 80 atoms): 3,005 to 9,991 s each on 16 vCPUs (AMD EPYC, AMD EPYC 9755, Intel Xeon Platinum 8488C).", "HSE06 single points in our DFT code, from r²SCAN+rVV10's states (70 atoms): 98 s on one H200.", "a look for atoms to remove, on the learned potential PET-MAD-S (1.6): 20 s on 16 vCPUs (Intel Xeon).", "basin hopping on the learned potentials PET-MAD-XS and PET-MAD-S (1.6), 2 runs (84 atoms): 1,241 to 1,883 s each on 16 vCPUs (AMD EPYC).", "relaxations with a learned potential, and not DFT, 5 runs (84 atoms): 1 to 20 s each on one shared H100.", "r²SCAN+rVV10 relaxations of a coverage's candidates in our DFT code, with other functionals' single points, 2 runs (84 atoms): 2,283 to 5,246 s each on 16 vCPUs (Intel Xeon).", "HSE06 single points in our DFT code, from r²SCAN+rVV10's states, 2 runs (80 to 84 atoms): 60 to 169 s each on one H100.", "single point with r²SCAN+rVV10 in our DFT code, 3 runs (72 to 84 atoms): 125 to 170 s each on 16 vCPUs (AMD EPYC 9755)."]}